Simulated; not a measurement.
{"formula": "CuFe(PO4)2", "space_group": "P2_1/m", "property": "electric field gradients and quadrupole couplings", "method": {"name": "r²SCAN+U (U = 3 eV on Cu and 2.5 eV on Fe)", "program": "dft", "known_error": "In our tests on 74 crystals, none a known magnet or with a U, 83 quadrupole couplings lay typically 10% from the measured ones, but small ones can be far off, and in four salts with nearly degenerate d orbitals Fe's Mössbauer splittings were mostly 1.6 to 3 times too large."}, "notes": ["The gradients are for atoms at rest. Vzz is the tensor's principal value of largest size. A coupling is the size of eQVzz/h, for the isotope's tabulated quadrupole moment Q (Stone, IAEA, INDC(NDS)-0833, 2021). A site's number counts its element's sites in the structure's order.", "The gradients are those of the magnetic state, whose order, uneven filling of the orbitals or slight distortion can give a site a gradient or an asymmetry that the structure's symmetry forbids. Where it makes a site's atoms differ, the largest is given. An NQR line leaves out the hyperfine field of that order, which would split it.", "The remaining notes are on the crystal's structure and ground state.", "In our tests on oxides, the gap in r²SCAN with a U missed measured ones by 0.5 eV on average, and was about as often too wide as too narrow.", "r²SCAN+U can choose the wrong magnetic order, or give one to a crystal that really has none."], "caution": "Some of these results are doubtful; see the notes after them.", "values": {"sites": {"Cu": {"Vzz_1e21_V_per_m2": -16.8, "asymmetry": 0.36, "Vzz_axis": "at 81° to its shortest bond (to O)", "isotope": "63Cu", "quadrupole_coupling_size_MHz": 89.4, "highest_NQR_line_MHz": 45.6}, "Fe": {"Vzz_1e21_V_per_m2": 8.51, "asymmetry": 0.08}, "P1": {"Vzz_1e21_V_per_m2": 2.28, "asymmetry": 0.12}, "P2": {"Vzz_1e21_V_per_m2": 2.74, "asymmetry": 0.97}, "O1": {"Vzz_1e21_V_per_m2": 9.11, "asymmetry": 0.24, "isotope": "17O", "quadrupole_coupling_size_MHz": 5.64, "highest_NQR_line_MHz": 1.67}, "O2": {"Vzz_1e21_V_per_m2": -14.1, "asymmetry": 0.87, "isotope": "17O", "quadrupole_coupling_size_MHz": 8.71, "highest_NQR_line_MHz": 2.35}, "O3": {"Vzz_1e21_V_per_m2": 8.86, "asymmetry": 0.76, "isotope": "17O", "quadrupole_coupling_size_MHz": 5.48, "highest_NQR_line_MHz": 1.51}, "O4": {"Vzz_1e21_V_per_m2": 10.9, "asymmetry": 0.75, "isotope": "17O", "quadrupole_coupling_size_MHz": 6.76, "highest_NQR_line_MHz": 1.87}, "O5": {"Vzz_1e21_V_per_m2": -11.5, "asymmetry": 0.72, "isotope": "17O", "quadrupole_coupling_size_MHz": 7.1, "highest_NQR_line_MHz": 1.97}, "O6": {"Vzz_1e21_V_per_m2": 9.15, "asymmetry": 0.29, "isotope": "17O", "quadrupole_coupling_size_MHz": 5.66, "highest_NQR_line_MHz": 1.67}}}, "structure": {"cell": {"a": 4.921, "b": 5.89, "c": 10.001, "beta": 95.53}, "sites": [["Cu", "2e", 0.1466, 0.25, 0.1932], ["Fe", "2e", 0.444, 0.25, 0.7071], ["P", "2e", 0.6153, 0.25, 0.3996], ["P", "2e", 0.948, 0.25, 0.8932], ["O", "2e", 0.2446, 0.25, 0.8716], ["O", "2e", 0.2989, 0.25, 0.3646], ["O", "2e", 0.6514, 0.25, 0.5522], ["O", "2e", 0.9034, 0.25, 0.0429], ["O", "4f", 0.2279, 0.556, 0.1796], ["O", "4f", 0.2623, 0.5379, 0.6607]], "relaxed_in": "r²SCAN+U (U = 3 eV on Cu and 2.5 eV on Fe)", "starting_structure": "a calculated one from the Materials Project"}, "ground_state": {"method": "r²SCAN+U", "program": "dft", "energy_above_hull_meV_per_atom": 90, "magnetic_order": "antiferromagnetic"}, "notes_on_the_results": {"notes": ["By Löwdin's projections, Cu's d orbitals hold 9.16 electrons, and dxy + dx²−y² − (dxz + dyz)/2 − dz² is −0.73, with z along the axis of Vzz. These counts move charge from anions to cations, so they compare only between sites with like neighbours, and to about 0.03 electron. A positive imbalance makes Vzz more positive, but uneven p orbitals, which aren't counted, often outweigh it.", "Where the asymmetry is near 1, Vzz's sign and axis say little.", "The remaining notes are on the crystal's structure and ground state.", "The electrons with a U may settle in several states, and this is the lowest that a search found in this cell."]}, "run_times": {"this_property": ["r²SCAN+U single point with electric field gradients (48 atoms, 189 k-points, spin-polarised): 6.3 min on 16 vCPUs (AMD EPYC).", "r²SCAN+U single point (48 atoms, 189 k-points, spin-polarised): 3.7 min on 32 vCPUs (AMD EPYC).", "Together these used 3.6 vCPU-hours."]}}